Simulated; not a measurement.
{"formula": "Y2CrO5", "space_group": "Pnma", "property": "a calculation that gave no result", "of": {"calculation": "magnetocrystalline anisotropy", "settings": {"functional": "r2SCAN", "self-consistent": false}}, "method": {"name": "magnetocrystalline anisotropy, for the crystal as relaxed in r²SCAN+U (U = 1 eV on Cr)", "program": "dft"}, "notes": ["The remaining notes are on the crystal's structure and ground state.", "In our tests on oxides, the gap in r²SCAN with a U missed measured ones by 0.5 eV on average, and was about as often too wide as too narrow.", "r²SCAN+U can choose the wrong magnetic order, or give one to a crystal that really has none."], "caution": "The crystal's structure or ground state is in some doubt; see the notes after the results.", "structure": {"cell": {"a": 10.159, "b": 3.786, "c": 10.9}, "sites": [["Y", "4c", 0.1092, 0.25, 0.2216], ["Y", "4c", 0.1397, 0.25, 0.552], ["Cr", "4c", 0.1776, 0.25, 0.8761], ["O", "4c", 0.0112, 0.25, 0.8438], ["O", "4c", 0.2276, 0.25, 0.0362], ["O", "4c", 0.2755, 0.25, 0.3783], ["O", "4c", 0.2655, 0.25, 0.7309], ["O", "4c", 0.492, 0.25, 0.1044]], "relaxed_in": "r²SCAN+U (U = 1 eV on Cr)", "starting_structure": "a guess, made by putting other elements into a known structure and scaling its cell"}, "ground_state": {"method": "r²SCAN+U", "program": "dft", "energy_above_hull_meV_per_atom": 17, "magnetic_order": "antiferromagnetic"}, "notes_on_the_results": {"notes": ["The anisotropy is not settled, since the spins' response to spin–orbit coupling comes out unstable. An unstable response may be the method's fault, or the calculated collinear order may be no minimum.", "The remaining notes are on the crystal's structure and ground state.", "The crystal's relaxation moved far from the starting structure."]}, "run_times": {"this_calculation": ["r²SCAN single point with force-theorem magnetic anisotropy, stopped by an error, 3 runs (32 atoms, 32 k-points, spin-polarised): 1.9 to 3.1 min each on 16 vCPUs (AMD EPYC), summing to 7.0 min."]}}